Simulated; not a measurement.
{"formula": "SrPdSb3", "space_group": "Pbcm", "property": "Bader charges", "method": {"name": "r²SCAN+rVV10, with Bader's analysis of the density", "program": "our DFT code", "known_error": "In our tests on over 100 crystals, our DFT code's and VASP's mean charges of an element differed by 0.01 e in the median, and by about 0.3 e at most, in perchlorates, where our DFT code's match a calculation with all the electrons."}, "notes": ["Sites are numbered by element in the order of the structure's list, and are given only where an element's atoms differ by 0.05 e or more.", "A Bader charge is not an oxidation state: in a salt it's usually smaller, and in an alloy it also counts how the atoms share the space.", "Our own script averages the atoms' charges, and gives any maximum of the density on a bond between two like atoms of a non-metal or metalloid to those atoms.", "Electrons between the atoms, as in an electride, count as an atom's unless the density has a maximum there.", "The values leave out spin–orbit coupling."], "values": {"mean_charges_e": {"Sr": 1.37, "Pd": -0.47, "Sb": -0.3}, "charges_of_unlike_sites_e": {"Sb1": -0.6, "Sb2": -0.59, "Sb3": 0.29}, "mean_basin_volumes_Å3": {"Sr": 19.9, "Pd": 19.1, "Sb": 31.2}}, "structure": {"cell": {"a": 13.947, "b": 6.185, "c": 6.153}, "sites": [["Sr", "4d", 0.1919, 0.0087, 0.25], ["Pd", "4c", 0.4092, 0.25, 0], ["Sb", "4c", 1.0004, 0.25, 0], ["Sb", "4d", 0.2965, 0.522, 0.25], ["Sb", "4d", 0.439, 0.8867, 0.25]], "relaxed_in": "r²SCAN+rVV10", "starting_structure": "a calculated one from the Alexandria database"}, "ground_state": {"method": "r²SCAN+rVV10", "program": "our DFT code", "energy_above_hull_meV_per_atom": 63, "magnetic_order": "none"}, "run_times": {"this_property": ["Our DFT code, r²SCAN+rVV10 single point with Bader charges (20 atoms, 168 k-points): 39 s on 16 vCPUs (Intel Xeon)."]}}